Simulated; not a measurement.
{"formula": "Sc2PtAl8", "space_group": "P4/mmm", "property": "relaxed structure and formation energy", "method": {"name": "r²SCAN", "program": "dft", "known_error": "On alloys and other crystals with few anions or none in our tests, it missed measured formation enthalpies by 0.05 eV per atom and volumes by 1.5% on average. Its competing phases and elements may have used one too. Put on one zero, their energies agreed within 0.13 meV per atom in nine of ten, but about one magnetic run in fifty ended in another state."}, "notes": ["A learned potential took the relaxation's first steps, and DFT finished it. No distortion of lower symmetry was looked for, except any that an order of spins or orbitals brings, so the crystal may be unstable against one.", "The values with spin–orbit coupling rest on a further run, with no atom moved. All the others leave it out.", "The hull is built from a list of measured and predicted phases of these elements, in the same method. Most of those were relaxed by a learned potential and then loosely by DFT, which in a few left the potential's cell as it was.", "In our tests the cohesive energies of 22 transition metals missed by 0.4 eV per atom on average, and a compound carries its elements' errors in proportion.", "The states at the Fermi level are averaged over about 0.1 eV.", "A label such as Al1 counts that element's sites, in the structure's order.", "The formation energy is relative to hcp Sc (ferromagnetic in r²SCAN, unlike the real metal; the moments lower it by about 40 meV per atom), fcc Pt and fcc Al.", "Our list of phases has no other structure of this formula, so none was compared."], "values": {"formation_energy_eV_per_atom": -0.603, "energy_above_hull_meV_per_atom": 24, "cohesive_energy_eV_per_atom": 4.46, "band_gap_eV": 0.0, "states_at_fermi_level_per_eV_per_atom": 0.29, "unenhanced_sommerfeld_coefficient_mJ_per_K2_per_mol_of_atoms": 0.69, "density_g_per_cm3": 4.4, "volume_Å3_per_atom": 17.18, "magnetic_order": "none", "formation_energy_with_spin_orbit_eV_per_atom": -0.601, "band_gap_with_spin_orbit_eV": 0.0, "states_at_fermi_level_with_spin_orbit_per_eV_per_atom": 0.29, "dimensions_of_bonding": 3, "is_polar": false, "nearest_neighbours_Å": {"Pt–Al": 2.52, "Al–Al": 2.83, "Sc–Al": 2.89}, "neighbours": {"Sc": "12 Al (4 at 2.89, 4 at 2.90 and 4 at 2.96 Å) [cuboctahedron]", "Pt": "8 Al at 2.52 Å [cube]", "Al1": "4 Sc at 2.90 Å and 8 Al (4 at 2.94 and 4 at 2.95 Å) [cuboctahedron]", "Al2": "8 Al (4 at 2.85 and 4 at 2.94 Å) and 4 Sc at 2.96 Å [cuboctahedron]", "Al3": "2 Pt at 2.52 Å (112° apart), 7 Al (1 at 2.83, 2 at 2.85 and 4 at 2.95 Å) and 2 Sc at 2.89 Å"}, "shortest_distances_of_other_pairs_Å": {"Sc–Pt": 3.4}, "lowest_mixture_of_other_formulas": [{"formula": "ScAl3", "space_group": "Pm-3m", "share_of_atoms": 0.566, "formation_energy_eV_per_atom": -0.481, "structure_is_from": "the Materials Project"}, {"formula": "Sc4Pt9Al24", "space_group": "P-1", "share_of_atoms": 0.374, "formation_energy_eV_per_atom": -0.949, "structure_is_by_analogy": true}, {"formula": "Al", "share_of_atoms": 0.061}], "energy_above_that_mixture_meV_per_atom": 24}, "structure": {"cell": {"a": 4.179, "c": 10.821}, "sites": [["Sc", "2g", 0, 0, 0.3147], ["Pt", "1a", 0, 0, 0], ["Al", "2e", 0, 0.5, 0.5], ["Al", "2h", 0.5, 0.5, 0.3093], ["Al", "4i", 0, 0.5, 0.1308]], "relaxed_in": "r²SCAN", "before_relaxation": {"source": "a calculated one from the Alexandria database", "space_group": "P4/mmm", "cell": {"a": 4.189, "c": 10.906}, "sites": [["Sc", "2g", 0, 0, 0.3149], ["Pt", "1a", 0, 0, 0], ["Al", "2e", 0, 0.5, 0.5], ["Al", "2h", 0.5, 0.5, 0.3097], ["Al", "4i", 0, 0.5, 0.1317]]}}, "notes_on_the_results": {"notes": ["The relaxed crystal is itself among the listed phases, one from Alexandria.", "No lower state came from starting with parallel or opposed spins."]}, "run_times": {"relaxation_and_ground_state": ["The learned potential PET-MAD, first guess at the structure, which DFT may not use (11 atoms): 11 s on 4 vCPUs (AMD EPYC).", "r²SCAN single point, 8 runs (11 atoms): from 8 s (64 k-points, spin-polarised) to 16 s (196 k-points, spin-polarised, light settings) on 4 vCPUs (AMD EPYC), summing to 88 s.", "r²SCAN single point, 4 runs (22 atoms, spin-polarised, light settings): from 8 s (108 k-points) to 14 s (98 k-points) on 16 vCPUs (AMD EPYC), summing to 41 s.", "r²SCAN relaxation, 2 runs (11 atoms, 4 steps): 9 s (432 k-points) and 11 s (196 k-points) on 16 vCPUs (AMD EPYC).", "r²SCAN single point with band energies (11 atoms, 256 k-points, bands at 115 k-points): 8 s on 16 vCPUs (AMD EPYC).", "r²SCAN single point with density of states (11 atoms, 147 k-points, 1,176-point k-mesh for the density of states): 7 s on 16 vCPUs (AMD EPYC).", "r²SCAN+SOC single point with density of states (11 atoms, 147 k-points, 1,176-point k-mesh for the density of states): 18 s on 16 vCPUs (AMD EPYC).", "Together these used 32 vCPU-minutes."]}}